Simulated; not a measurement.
{"formula": "Li3Cm(BO3)2", "space_group": "P2_1/c", "property": "relaxed structure and formation energy", "method": {"name": "r²SCAN", "program": "dft", "known_error": "On compounds of Pa to Cm in our tests, with or without rVV10, it missed over 50 measured formation enthalpies by 0.07 to 0.08 eV per atom and 147 volumes by 2.2% on average."}, "notes": ["DFT took every step of the relaxation. No distortion of lower symmetry was looked for, except any that an order of spins or orbitals brings, so the crystal may be unstable against one.", "The values with spin–orbit coupling rest on a further run, with no atom moved and the spins started along c. All the others leave it out. With Pa to Cm we haven't tested the coupling's effect on the formation energy against measurement, and it can differ much between functionals and between programs.", "The hull is built from a list of measured and predicted phases of these elements, in the same method. Most of those were relaxed by a learned potential and then loosely by DFT, which in a few left the potential's cell as it was.", "In our tests the cohesive energies of Th to Cm missed by up to 1 eV per atom.", "The density takes Cm's mass number as 247.", "A label such as Li1 counts that element's sites, in the structure's order.", "Our list of phases has no other structure of this formula, so none was compared.", "Nearly all the compounds of Cm from which the hull is built are copies of like elements' compounds, so a missing competing phase is likelier than usual.", "Curium has no stable isotope, so this crystal is radioactive.", "The gap in r²SCAN is typically 20 to 30% too narrow, by our tests.", "With spin–orbit coupling a gap in r²SCAN is usually too narrow, so it needn't be nearer the real one than the gap without.", "r²SCAN can choose the wrong magnetic order, or give one to a crystal that really has none."], "caution": "Some of these results are doubtful; see the notes after them.", "values": {"formation_energy_eV_per_atom": -2.747, "energy_above_hull_meV_per_atom": 0, "cohesive_energy_eV_per_atom": 5.91, "band_gap_eV": 4.31, "gap_is_direct": true, "least_direct_gap_eV": 4.31, "density_g_per_cm3": 4.98, "volume_Å3_per_atom": 10.7, "magnetic_order": "antiferromagnetic", "kind_of_order_is_decided_in_this_method": true, "net_moment_μB_per_formula_unit": 0.0, "formation_energy_with_spin_orbit_eV_per_atom": -2.74, "band_gap_with_spin_orbit_eV": 3.68, "dimensions_of_bonding": 3, "is_polar": false, "nearest_neighbours_Å": {"B–O": 1.37, "Li–O": 1.87, "Cm–O": 2.35}, "neighbours": {"Li1 and Li2": "4 O at 1.93 to 2.07 Å [LiO₄, with angles of 91 to 133°]", "Li3": "4 O at 1.87 to 1.96 Å [LiO₄, with angles of 99 to 127°]", "Cm": "8 O at 2.35 to 2.65 Å", "B1 and B2": "3 O at 1.37 to 1.40 Å", "O1, O2 and O4": "1 B at 1.37 to 1.39 Å, 2 Li at 1.89 to 2.07 Å and 1 Cm at 2.35 to 2.39 Å", "O3": "1 B at 1.40 Å, 3 Li (1 at 1.96, 1 at 2.06 and 1 at 2.07 Å) and 1 Cm at 2.53 Å", "O5": "1 B at 1.39 Å, 2 Li at 1.93 and 2.00 Å and 2 Cm at 2.61 and 2.65 Å", "O6": "1 B at 1.37 Å, 1 Li at 1.87 Å and 2 Cm at 2.36 and 2.49 Å"}, "shortest_distances_of_other_pairs_Å": {"Li–Li": 2.51, "Cm–B": 2.86, "Li–Cm": 3.11, "Cm–Cm": 3.92}, "lowest_mixture_of_other_formulas": [{"formula": "Li3Cm2(BO3)3", "space_group": "P2_1/c", "share_of_atoms": 0.708, "formation_energy_eV_per_atom": -2.872, "structure_is_by_analogy": true}, {"formula": "Li3BO3", "space_group": "P2_1/c", "share_of_atoms": 0.292, "formation_energy_eV_per_atom": -2.42, "structure_is_from": "the Materials Project"}], "energy_above_that_mixture_meV_per_atom": -7}, "structure": {"cell": {"a": 8.874, "b": 6.412, "c": 10.166, "beta": 117.35}, "sites": [["Li", "4e", 0.1075, 0.2418, 0.4764], ["Li", "4e", 0.2017, 0.5621, 0.166], ["Li", "4e", 0.3375, 0.7208, 0.5438], ["Cm", "4e", 0.3157, 0.0274, 0.2982], ["B", "4e", 0.042, 0.665, 0.8271], ["B", "4e", 0.4507, 0.1687, 0.1054], ["O", "4e", 0.0849, 0.7144, 0.7156], ["O", "4e", 0.1134, 0.209, 0.6808], ["O", "4e", 0.1659, 0.5624, 0.9507], ["O", "4e", 0.2994, 0.0665, 0.0583], ["O", "4e", 0.4371, 0.6776, 0.2446], ["O", "4e", 0.4924, 0.2219, 0.5107]], "relaxed_in": "r²SCAN", "before_relaxation": {"source": "a guess, made by putting other elements into another crystal's structure, with its cell estimated from like compounds, by learned potentials and a fit to DFT's volumes", "space_group": "P2_1/c", "cell": {"a": 8.815, "b": 6.442, "c": 10.163, "beta": 117.06}, "sites": [["Li", "4e", 0.1069, 0.2445, 0.4782], ["Li", "4e", 0.2022, 0.5611, 0.1655], ["Li", "4e", 0.3404, 0.722, 0.5446], ["Cm", "4e", 0.3167, 0.0265, 0.3], ["B", "4e", 0.0419, 0.6646, 0.8243], ["B", "4e", 0.4493, 0.1718, 0.1083], ["O", "4e", 0.0894, 0.7116, 0.7143], ["O", "4e", 0.116, 0.2108, 0.6863], ["O", "4e", 0.1651, 0.5604, 0.9487], ["O", "4e", 0.2994, 0.064, 0.0623], ["O", "4e", 0.4391, 0.6817, 0.2415], ["O", "4e", 0.4901, 0.2146, 0.5139]]}}, "notes_on_the_results": {"notes": ["Through its 4 O, Li1 shares edges with 1 Li and 1 Cm, and corners with 3 Li (Li–O–Li 88 to 143°), 2 Cm and 4 B. Through its 4 O, Li2 shares edges with 2 Li and 1 Cm, and corners with 1 Li (Li–O–Li 88°), 3 Cm and 4 B. Through its 4 O, Li3 shares edges with 1 Li and 3 Cm, and corners with 2 Li (Li–O–Li 137 to 143°) and 4 B. Through its 8 O, Cm shares edges with 5 Li, 1 Cm and 3 B, and corners with 5 Li, 2 Cm and 2 B. Through its 3 O, B1 shares an edge with 1 Cm, and corners with 7 Li and 1 Cm. Through its 3 O, B2 shares edges with 2 Cm, and corners with 5 Li and 1 Cm.", "The formation energy is relative to bcc Li, antiferromagnetic distorted double hcp Cm, α-rhombohedral B and O₂ molecules.", "The relaxed crystal is itself among the listed phases, one built by analogy with a form of Li₃GdB₂O₆.", "The band gap is direct, at a point near k = (0.2, 0, −0.17). The conduction bands are as low at the zone-boundary point k = (0, 0, 0.5), to within 0.01 eV. Here k is in the reciprocal axes of the conventional cell.", "Its band edges weren't searched for again with spin–orbit coupling, so its gap with that may be too wide."]}, "run_times": {"relaxation_and_ground_state": ["r²SCAN single point, 20 runs (spin-polarised): from 18 s (48 atoms, 18 k-points, light settings) to 5.9 min (48 atoms, 72 k-points) on 16 vCPUs, summing to 23 min.", "r²SCAN relaxation (48 atoms, 24 k-points, spin-polarised, 9 steps): 4.4 min on 16 vCPUs (AMD EPYC).", "r²SCAN single point with band energies, 3 runs (48 atoms, spin-polarised): from 83 s (18 k-points, bands at 13 k-points) to 5.2 min (72 k-points, bands at 63 k-points) on 16 vCPUs (Intel Xeon), summing to 10 min.", "r²SCAN+SOC single point with band energies (48 atoms, 18 k-points, bands at 13 k-points): 6.9 min on 16 vCPUs (Intel Xeon).", "Together these used 12 vCPU-hours."]}}